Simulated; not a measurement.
{"formula": "RbTcCl6", "space_group": "R-3m", "property": "plasma frequency and Fermi velocity", "method": {"name": "r²SCAN+rVV10", "program": "The DFT code and BoltzTraP2 26.3.1", "known_error": "In our tests on 28 metals, its plasma frequencies missed the measured ones by 13% in the median and were mostly too high, most of all in the magnets Fe and FeSn, at 1.7 and 2.6 times the measured."}, "notes": ["BoltzTraP2 interpolated the bands from 888 irreducible k-points. The sums over the Fermi surface are at 300 K, without spin–orbit coupling. The plasma frequency is Drude's, unscreened. All electrons are taken to have one mean free path λ, which isn't calculated. Correlations that make electrons heavier are left out.", "These are the figures of the magnetic order that is given, and can change much with that order.", "The remaining notes are on the crystal's structure and ground state.", "Without a U, r²SCAN+rVV10 can turn an insulating oxide or halide with moments into a metal.", "r²SCAN+rVV10 can give a metal moments that are too large, or that the real one lacks, and can choose the wrong order."], "caution": "The crystal's structure or ground state is in some doubt; see the notes after the results.", "values": {"plasma_frequency_eV": 0.92, "rms_fermi_velocity_1e5_m_per_s": 1.76, "resistivity_times_mean_free_path_1e-16_ohm_m2": 105, "lowest_plasma_frequency_eV": 0.72, "highest_plasma_frequency_eV": 1.0, "resistivity_times_mean_free_path_along_best_axis_1e-16_ohm_m2": 89.8, "resistivity_times_mean_free_path_along_worst_axis_1e-16_ohm_m2": 160, "spin_polarisation_of_current_percent": 100}, "structure": {"cell": {"a": 9.231, "c": 8.499}, "sites": [["Rb", "3a", 0, 0, 0], ["Tc", "3b", 0, 0, 0.5], ["Cl", "18h", 0.1181, 0.8819, 0.658]], "relaxed_in": "r²SCAN+rVV10", "starting_structure": "a calculated one from the Alexandria database"}, "ground_state": {"method": "r²SCAN+rVV10", "program": "dft", "energy_above_hull_meV_per_atom": 53, "magnetic_order": "ferromagnetic"}, "notes_on_the_results": {"notes": ["The plasma frequency is 1.00 eV in the ab plane and 0.72 along c, with a root mean square of 0.92.", "The resistivity times λ is 89.8 × 10⁻¹⁶ Ω m² in the ab plane and 160 along c, with a harmonic mean of 105.", "The mean plasma frequency is 0.92 eV for the majority spin and 0.01 eV for the minority spin, which add in squares. In these sums the two spins have 0.27 and 0.00 states per eV and atom. With one relaxation time, the current's spin polarisation is 100%, in favour of the majority spin.", "The remaining notes are on the crystal's structure and ground state.", "The Tc ions lie on a symmetry axis and, by a rough count from the net moment, may have their d level partly filled. Uniform strains that split it led to no clearly lower state, but no run started from a Jahn–Teller distortion that alternates from ion to ion. So r²SCAN+rVV10 could have missed a gap that needs such a distortion, or an order of the orbitals or charges."]}, "run_times": {"this_property": ["r²SCAN+rVV10 single point with band energies, 5 runs (8 atoms, 8×8×8 k-mesh, spin-polarised): from 17 s (bands at 47 k-points) to 39 s (bands at 320 k-points) on 16 vCPUs (Intel Xeon), summing to 2.2 min.", "BoltzTraP2, band interpolation and Boltzmann transport, 3 runs (8 atoms, 5 bands): from 3 s (47 irreducible k-points) to 5 s (888 irreducible k-points) on 4 vCPUs (AMD EPYC), summing to 11 s.", "Together these used 35 vCPU-minutes."]}}